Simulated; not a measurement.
{"material": "amorphous SiO₂/largely crystalline HfO₂ with an oxide layer of 50% P and 50% Yb, at 3.6×10¹⁴ cations/cm²", "family": "thinner and thicker dipole layers between amorphous silica and largely crystalline hafnia", "design": {"dopant": "P", "codopant": "Yb", "share": 50, "cations": 4}, "added_cations_1e14_per_cm2": {"P": 1.81, "Yb": 1.81}, "method": "Learned potentials made this structure. NEP89 quenched the two films, and PET-MAD relaxed them, and then, with every mass set to 25 u, melted the middle of the stack at 5000 K, held it at 3200 K for 4.5 ps, cooled it to 1400 K in 9 ps and then to 100 K, and relaxed it. r²SCAN in VASP at 420 eV (PAW, Γ point, dipole correction) then relaxed it for up to 12 steps, towards 0.12 eV/Å. Atoms tagged 0 stayed where the potentials put them, and those tagged 2 moved as one body. A threshold shift is the vacuum step of a blank, which is the same stack with a layer of HfO₂, less this stack's. The learned potential is poor for open 4f shells, so it melted Lu in place of Yb, and only the DFT relaxation tells the two apart. There Yb is trivalent, with its 4f electrons held in the core, so their levels are left out of the gap. In trials with P alone, at eight cations a cell, no chain of bonds joined the silica to the hafnia in 3 of 16 cells. The shift of such a cell is that of two separate faces with the oxide between them, and not of a bonded gate stack. Our DFT code has no PAW file of Eu, Gd or Yb with 4f in the core, so VASP calculated these cells. The undoped ones are our DFT code's. The blank's layer has as many cations as this one. What HSE06 adds to the blank is taken from a blank with eight. No cell was tested for whether bonds still join the silica to the hafnia.", "check_against_measurements": "At this dose the method failed its check. With La, Al and Y, mean shifts from the blank were 0.165 V off, where predicting no shift gives 0.166, though the three came out in the measured order. From the stack with no layer, which wasn't the check's zero, they were 0.05 V off. The measured values were interpolated or scaled from other doses, and the other elements and quantities are unchecked at this one. No measured shift was compared for P. No measured shift was compared for Yb.", "limits": "There is no silicon channel, gate metal or fixed charge, and the layer was put at the interface by hand. The potentials have no explicit long-range electrostatics. PET-MAD's energies favour large dipoles more than r²SCAN's do, so it probably exaggerates differences between layers. The slab's free faces can set its gap. The melt's height is fixed by an assumed volume for each oxide, which the added thickness mostly repeats.", "note": "This is one small glass. Its step scatters from glass to glass by 0.6 to 1.2 V, depending on the layer, so only the mean of many is a prediction. A state's shares are of its weight inside VASP's PAW spheres, and another division would give other shares.", "zero_of_the_shifts": "The blank only adds HfO₂ to HfO₂, which should shift nothing, yet its vacuum step lies 0.21 ± 0.05 V from that of the stack with no layer, for an unknown cause. So the zero of these shifts is unsure by about that much, and those from the blank were mostly more negative than the measured ones. This layer's mean shift is negative from the blank and positive from the stack with no layer, so the calculation doesn't show which way it moves a threshold.", "threshold_shift_of_all_cells_V": {"mean": -0.205, "standard_error": 0.078, "cells": 126, "mean_from_the_stack_with_no_layer": 0.014}, "r2SCAN": {"vacuum_step_hafnia_less_silica_eV": -0.709, "slab_gap_eV": 4.058, "highest_filled_state_shares": {"O": 0.94, "Si": 0.0, "Hf": 0.06, "P": 0.0, "Yb": 0.0}, "lowest_empty_state_shares": {"O": 0.16, "Si": 0.0, "Hf": 0.82, "P": 0.0, "Yb": 0.02}, "threshold_shift_V": -1.128, "largest_force_left_eV_per_angstrom": 0.204, "dopants": {"P": {"effective_coordination_number": 3.95, "oxygen_bond_angstrom": 1.534, "share_of_its_oxygens_on_Si": 0.0, "share_of_its_oxygens_on_Hf": 0.88}, "Yb": {"effective_coordination_number": 4.81, "oxygen_bond_angstrom": 2.185, "share_of_its_oxygens_on_Si": 0.09, "share_of_its_oxygens_on_Hf": 0.82}}, "Si_O_Si_bridges": 47, "oxygens_on_one_Si": 2, "O_O_bonds": 0}, "structure_from_the_learned_potentials": {"cell_angstrom": [10.5, 10.5, 28.0], "elements": "O Si Si O O Si Si O O Si O O O O O O Si Si O O O O O Si O O O O O Si O O Si Si Si O O O O O Si O Si O O Si O Si O O O O O O Si Si Si O Si O Si O O O O O Si Si Si O O O O O O O Hf O O Hf Hf O Hf O Hf O O Hf O O O Hf O O Hf O Hf O O Hf O O O O Hf O O O Hf Hf O O O Hf O Hf O Hf O O O Hf O Hf O Hf O O O Hf O O Hf O O Hf O Hf O O O Hf O O O O O O P O O Yb P Yb O O", "tags": "011101101001001000001100111100000101100011010011010001100011010011011000122121121211212112122221111211222212211222212111211221121211122122112122111111111111", "positions_angstrom": [[3.617, 1.126, 7.328], [0.205, 0.774, 11.54], [7.733, 0.637, 11.625], [7.876, 0.792, 10.041], [2.63, 7.328, 5.501], [6.981, 5.671, 11.506], [3.1, 1.406, 11.416], [6.095, 4.151, 5.738], [4.029, 8.962, 14.008], [1.507, 3.139, 6.124], [9.418, 0.23, 5.955], [1.97, 8.44, 9.843], [2.141, 4.634, 5.885], [0.182, 6.115, 5.947], [6.062, 2.87, 10.095], [10.441, 2.784, 5.792], [6.279, 2.517, 5.928], [1.749, 6.162, 6.277], [7.219, 9.412, 6.807], [8.988, 1.961, 7.878], [3.584, 10.444, 11.84], [9.212, 1.079, 12.319], [2.459, 2.173, 5.227], [8.832, 9.543, 6.908], [6.312, 4.348, 12.19], [4.63, 8.208, 11.257], [8.472, 7.984, 10.609], [2.231, 8.119, 12.371], [9.32, 8.074, 6.512], [2.61, 7.685, 8.597], [4.846, 8.746, 6.268], [6.202, 2.205, 7.527], [6.778, 5.261, 6.729], [8.023, 8.24, 12.17], [9.443, 6.507, 6.883], [10.422, 1.28, 10.023], [6.736, 1.725, 12.26], [1.699, 2.822, 7.719], [9.465, 6.393, 8.515], [7.808, 2.2, 5.477], [1.133, 8.259, 11.203], [5.956, 6.17, 10.378], [3.26, 8.761, 6.044], [0.219, 6.934, 10.914], [5.09, 1.649, 5.212], [9.194, 1.832, 6.253], [2.923, 1.597, 9.822], [3.686, 8.913, 12.448], [9.324, 9.931, 8.406], [8.442, 5.423, 10.79], [3.969, 6.852, 8.91], [2.619, 8.9, 7.522], [6.53, 4.688, 8.228], [0.338, 9.663, 11.502], [5.765, 2.903, 11.672], [3.077, 2.262, 8.355], [6.088, 8.315, 7.174], [6.265, 6.781, 6.684], [9.306, 6.651, 10.123], [1.562, 1.542, 12.054], [3.602, 1.123, 5.697], [4.196, 2.522, 11.948], [8.343, 5.433, 6.384], [1.749, 6.509, 7.885], [7.258, 9.68, 12.102], [9.138, 8.382, 13.318], [5.746, 3.326, 8.606], [9.171, 0.894, 9.068], [5.133, 7.459, 9.898], [5.972, 8.356, 8.807], [3.092, 10.142, 5.194], [4.138, 3.494, 8.455], [3.797, 2.26, 15.079], [0.342, 7.893, 20.782], [0.39, 9.644, 22.737], [8.375, 9.441, 15.794], [1.756, 9.643, 21.262], [1.767, 6.22, 19.096], [3.634, 0.169, 17.994], [7.005, 2.636, 21.281], [8.705, 2.448, 14.275], [5.594, 0.891, 20.792], [5.283, 0.993, 18.677], [1.47, 9.488, 19.092], [9.597, 4.387, 22.373], [5.432, 8.608, 16.84], [8.449, 9.64, 22.802], [8.261, 5.245, 17.483], [10.168, 0.464, 17.901], [8.116, 4.386, 20.994], [1.075, 2.638, 16.927], [7.005, 6.137, 21.28], [3.192, 9.641, 22.796], [8.451, 6.14, 22.802], [1.756, 2.642, 21.259], [6.839, 2.873, 14.541], [0.249, 7.927, 18.477], [2.639, 7.479, 17.146], [9.416, 4.145, 15.458], [7.008, 9.638, 21.276], [0.211, 8.501, 16.305], [1.793, 0.269, 16.183], [5.635, 2.636, 22.753], [5.589, 4.386, 20.794], [1.755, 6.143, 21.262], [2.871, 7.893, 20.978], [8.722, 1.554, 16.041], [8.12, 7.888, 20.989], [9.595, 7.889, 22.372], [5.512, 4.385, 18.725], [7.097, 5.764, 18.995], [5.591, 7.882, 20.794], [8.45, 2.636, 22.806], [9.597, 0.89, 22.371], [5.636, 6.134, 22.753], [10.154, 0.066, 15.973], [0.34, 4.391, 20.781], [1.695, 0.829, 18.259], [6.271, 1.142, 16.909], [7.151, 6.903, 12.579], [0.392, 2.642, 22.738], [1.837, 2.238, 15.19], [6.493, 4.266, 16.916], [4.338, 4.39, 22.374], [5.634, 9.638, 22.743], [0.679, 4.132, 18.321], [7.912, 6.871, 16.279], [2.873, 0.89, 20.976], [6.725, 2.621, 19.211], [4.338, 7.889, 22.374], [10.153, 5.963, 17.809], [6.928, 10.164, 18.875], [7.266, 8.784, 17.345], [2.869, 4.395, 20.978], [0.391, 6.14, 22.739], [5.508, 2.689, 15.966], [0.344, 0.896, 20.78], [4.34, 0.889, 22.373], [8.903, 8.306, 18.486], [1.748, 2.636, 19.224], [8.122, 0.889, 20.986], [9.341, 7.641, 15.144], [3.193, 2.641, 22.789], [3.192, 6.143, 22.794], [9.663, 3.923, 13.108], [4.499, 2.826, 17.942], [2.262, 4.945, 17.124], [0.146, 1.338, 14.432], [10.367, 4.619, 14.291], [10.414, 6.131, 14.273], [4.197, 5.904, 18.412], [3.613, 9.153, 16.12], [2.795, 6.159, 17.878], [8.332, 1.582, 18.137], [1.283, 4.055, 14.43], [9.25, 3.546, 18.219]]}, "structure_after_r2SCAN": {"cell_angstrom": [10.5, 10.5, 28.0], "elements": "O Si Si O O Si Si O O Si O O O O O O Si Si O O O O O Si O O O O O Si O O Si Si Si O O O O O Si O Si O O Si O Si O O O O O O Si Si Si O Si O Si O O O O O Si Si Si O O O O O O O Hf O O Hf Hf O Hf O Hf O O Hf O O O Hf O O Hf O Hf O O Hf O O O O Hf O O O Hf Hf O O O Hf O Hf O Hf O O O Hf O Hf O Hf O O O Hf O O Hf O O Hf O Hf O O O Hf O O O O O O P O O Yb P Yb O O", "tags": "011101101001001000001100111100000101100011010011010001100011010011011000122121121211212112122221111211222212211222212111211221121211122122112122111111111111", "positions_angstrom": [[3.617, 1.126, 7.328], [0.284, 0.746, 11.475], [7.816, 0.601, 11.737], [7.962, 0.747, 10.141], [2.63, 7.328, 5.501], [7.007, 5.617, 11.514], [3.16, 1.372, 11.375], [6.095, 4.151, 5.738], [4.298, 8.812, 13.93], [1.507, 3.139, 6.124], [9.418, 0.23, 5.955], [1.998, 8.44, 9.85], [2.141, 4.634, 5.885], [0.182, 6.115, 5.947], [6.095, 2.86, 10.079], [10.441, 2.784, 5.792], [6.279, 2.517, 5.928], [1.749, 6.162, 6.277], [7.219, 9.412, 6.807], [8.988, 1.961, 7.878], [3.632, 10.432, 11.898], [9.35, 1.074, 12.361], [2.459, 2.173, 5.227], [8.832, 9.543, 6.908], [6.364, 4.273, 12.196], [4.678, 8.21, 11.211], [8.515, 7.934, 10.624], [2.292, 8.124, 12.379], [9.32, 8.074, 6.512], [2.61, 7.685, 8.597], [4.846, 8.746, 6.268], [6.202, 2.205, 7.527], [6.778, 5.261, 6.729], [8.165, 8.12, 12.225], [9.443, 6.507, 6.883], [10.466, 1.26, 9.976], [6.637, 1.569, 12.212], [1.699, 2.822, 7.719], [9.465, 6.393, 8.515], [7.808, 2.2, 5.477], [1.175, 8.231, 11.214], [5.973, 6.13, 10.385], [3.26, 8.761, 6.044], [0.281, 6.896, 10.89], [5.09, 1.649, 5.212], [9.194, 1.832, 6.253], [3.007, 1.522, 9.78], [3.78, 8.875, 12.428], [9.324, 9.931, 8.406], [8.48, 5.378, 10.803], [3.969, 6.852, 8.91], [2.619, 8.9, 7.522], [6.53, 4.688, 8.228], [0.37, 9.632, 11.484], [5.796, 2.837, 11.657], [3.077, 2.262, 8.355], [6.088, 8.315, 7.174], [6.265, 6.781, 6.684], [9.348, 6.607, 10.13], [1.623, 1.537, 11.933], [3.602, 1.123, 5.697], [4.205, 2.521, 11.916], [8.343, 5.433, 6.384], [1.749, 6.509, 7.885], [7.529, 9.62, 12.298], [9.408, 7.992, 13.242], [5.746, 3.326, 8.606], [9.176, 0.89, 9.078], [5.162, 7.423, 9.883], [5.972, 8.356, 8.807], [3.092, 10.142, 5.194], [4.138, 3.494, 8.455], [4.542, 1.944, 15.043], [1.187, 7.498, 20.626], [1.235, 9.249, 22.581], [9.131, 9.107, 15.767], [2.601, 9.247, 21.106], [2.62, 5.8, 18.974], [4.416, -0.18, 17.873], [7.85, 2.241, 21.125], [9.511, 2.18, 14.334], [6.439, 0.496, 20.636], [6.08, 0.609, 18.548], [2.302, 9.101, 18.951], [10.442, 3.992, 22.217], [6.198, 8.299, 16.618], [9.294, 9.245, 22.646], [9.102, 4.84, 17.36], [10.981, 0.1, 17.838], [8.961, 3.99, 20.838], [1.828, 2.287, 16.835], [7.85, 5.742, 21.124], [4.037, 9.246, 22.641], [9.296, 5.745, 22.646], [2.601, 2.246, 21.104], [7.62, 2.415, 14.412], [1.058, 7.555, 18.356], [3.402, 7.089, 17.034], [10.184, 3.913, 15.459], [7.853, 9.243, 21.12], [0.98, 8.171, 16.139], [2.54, -0.046, 16.106], [6.48, 2.241, 22.597], [6.434, 3.99, 20.638], [2.6, 5.748, 21.106], [3.716, 7.498, 20.822], [9.51, 1.215, 16.042], [8.965, 7.493, 20.833], [10.44, 7.494, 22.216], [6.354, 4.001, 18.586], [7.918, 5.381, 18.857], [6.436, 7.486, 20.638], [9.295, 2.24, 22.65], [10.442, 0.494, 22.215], [6.481, 5.739, 22.597], [10.926, -0.286, 15.917], [1.185, 3.996, 20.625], [2.478, 0.466, 18.177], [7.048, 0.749, 16.797], [7.175, 6.852, 12.58], [1.237, 2.247, 22.582], [2.584, 1.897, 15.118], [7.34, 3.852, 16.789], [5.183, 3.995, 22.219], [6.48, 9.243, 22.587], [1.479, 3.765, 18.25], [8.723, 6.506, 16.195], [3.718, 0.495, 20.82], [7.531, 2.23, 19.083], [5.183, 7.494, 22.219], [10.949, 5.592, 17.778], [7.71, 9.751, 18.762], [8.007, 8.366, 17.253], [3.714, 3.999, 20.822], [1.236, 5.745, 22.583], [6.304, 2.295, 15.869], [1.189, 0.501, 20.624], [5.185, 0.494, 22.217], [9.74, 7.985, 18.335], [2.588, 2.27, 19.092], [8.967, 0.493, 20.83], [10.034, 7.355, 15.018], [4.038, 2.246, 22.633], [4.038, 5.748, 22.638], [10.358, 3.687, 13.097], [5.329, 2.45, 17.828], [3.013, 4.565, 16.972], [0.854, 0.973, 14.351], [11.115, 4.359, 14.243], [11.18, 5.866, 14.218], [5.012, 5.475, 18.182], [4.287, 8.84, 16.07], [3.591, 5.752, 17.722], [9.141, 1.181, 18.102], [1.995, 3.718, 14.383], [10.062, 3.167, 18.15]]}, "run_times": ["melt and quench of 2 cells with the learned potential PET-MAD, 64 runs (156 atoms): 1,892 to 5,159 s each on 4 vCPUs (AMD EPYC, Intel Xeon).", "r²SCAN relaxation in VASP, 128 runs (156 atoms): 728 to 9,802 s each on 16 vCPUs (AMD EPYC, Intel Xeon).", "HSE06 single point in VASP, 4 runs (156 atoms): 1,035 to 1,265 s each on 16 vCPUs (AMD EPYC, Intel Xeon)."]}